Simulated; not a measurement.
{"material": "A free film of tetragonal (P4₂/nmc) Hf0.5Zr0.5O2 with (100) faces, 5 layers of cations thick, at its crystal's own lattice, bare", "series": ["A free film of tetragonal (P4₂/nmc) Hf0.5Zr0.5O2 with (100) faces, at its crystal's own lattice, bare. What changes is the thickness.", "A free film of a compound in the phase tetragonal (P4₂/nmc) with (100) faces, 5 layers of cations thick, at its crystal's own lattice, bare. What changes is the compound.", "A free film of Hf0.5Zr0.5O2 with faces that come from the fluorite cube's {110}, 5 layers of cations thick, at its crystal's own lattice, bare. What changes is the phase and its face."], "method": "Plane-wave PAW DFT in VASP 6.6.1, with static nuclei and a 600 eV cutoff, on a neutral periodic film of Hf5Zr5O20 with 14 Å of vacuum and a dipole correction. It was cut from the crystal's r²SCAN+rVV10 structure (indexed on a cell of 3.580, 3.580 and 5.181 Å at 90.0°, 90.0° and 90.0°), with a face of 5.181 × 7.160 Å at 90.0°. Hf and Zr fill alternate planes, which cross the film. Energies are on a 2×1 k-mesh that is shifted off Γ. Levels are on a 2×2 one with Γ, which can miss a band's edge, and so are HSE06's energies, as differences from r²SCAN+rVV10's. One-shot HSE06 is HSE06's energy and levels on r²SCAN+rVV10's orbitals, without self-consistency. There is no vibrational energy, substrate or electrode. The learned potential PET-MAD, with an electrostatic term of ours, relaxed 237 arrangements of a face on 1 cut between the layers of cations, with the inside held, and then 10 whole films. It also relaxed 11 starts made from the forms that like films take at another thickness or strain, in a smaller cell or in a like compound, or from its own with Hf and Zr exchanged. With steps from PET-MAD, r²SCAN+rVV10 relaxed 3 structures, and this is the lowest that keeps the phase. The others ended -0.55 and -0.64 eV from it. No larger cell was searched, and no other phase unless this film or a like one fell into it. Every atom was free, with no symmetry. The other functionals' values are single points on that structure and on its crystal's. By our own marks, a film keeps its phase if at most a twentieth of its middle layers' bonds break, as few are new, and as vectors they lie within 0.3 Å of the crystal's on average, and keep 40% of the differences between their lengths. A bond that moves by over 1.2 Å counts as broken.", "known_errors": ["r²SCAN+rVV10's bare surface energies, as means over Wulff shapes, against 17 measured on oxides, nearly all by calorimetry on powders: 28% off on average (our mark is 25%), and 7 are too large in size; the changes between them are 79% off (mark 50%), and 37 of 49 go the right way. This missed our marks. The measurements disagree too: monoclinic ZrO2 has 3.45 J/m² by its heat of solution (Radha et al., 2009), and 1.93 by that of adsorbing water (Drazin and Castro, 2015).", "r²SCAN+rVV10's shifts of the outer atoms, against 18 from diffraction on TiO2, Al2O3, MgO and ZnO: 64% off on average (our mark is 40%), and 12 are too large in size; 16 of 18 have the right sign. This missed our marks.", "The crystals' ionisation energies in HSE06, one-shot or self-consistent, against 9 from photoemission on oxides and GaN: 7% off on average (our mark is 10%), and 3 are too large in size; the changes between them are 71% off (mark 50%), and 24 of 27 go the right way. This missed our marks.", "A search with twice the effort, from another seed, found a lower form, by over 0.02 J/m², in 0 of 40 bare films that keep their phase. The largest gain was 0.00 J/m², or 0% of their mean surface energy.", "The records give the forms so found, but a film with no such start may have missed as much.", "In PBEsol, Quantum ESPRESSO's energies for each area differ from VASP's by 1.1% on average, in 82 of our bare films.", "On average over the 306 of our bare Hf0.5Zr0.5O2 films that had both, one-shot HSE06 differs from self-consistent HSE06 by 0.2% in the energy for each area, +0.05 eV (+0.6%) in the ionisation energy and +0.13 eV (+2.4%) in the gap."], "doubts": ["Some of these results are doubtful; see the notes after them."], "thickness_at_the_crystal's_density_nm": 0.9, "r²SCAN+rVV10_phase": "Of the 48 bonds that its middle has as cut, it has broken 2, and it has made 0 new. As vectors they lie 0.28 Å from the crystal's, and have 85% of the differences between their lengths. The coordination there is 6.2. So it keeps its phase. It is only metastable, as another film that was found lies 0.64 eV a cell (64 meV per cation) lower in r²SCAN+rVV10, at the same lattice. Of the 48 bonds that that one's middle has as cut, it has broken 2, and it has made 0 new. As vectors they lie 0.42 Å from the crystal's, and have 57% of the differences between their lengths. The coordination there is 7.3. So it has left its phase, as it was cut. Of the compound's crystals that we calculated, each turned and strained to fit, the nearest to its middle is tetragonal (P4₂/nmc), with the atoms a root-mean-square 0.31 Å off, and the next is polar orthorhombic (Pca2₁), at 0.51 Å. That is no close fit.", "energies": {"about": "The film's energy over that of its crystal, for the area of its two faces, so it's their mean.", "surface_energy_J_per_m2": {"r²SCAN+rVV10": 1.897, "r²SCAN": 1.657, "PBEsol": 1.548, "LDA": 1.776, "one-shot HSE06": 1.554, "HSE06": 1.55, "spread_as_percent_of_the_main_value": 18}, "the_compound's_usual_phase": "monoclinic (P2₁/c)", "the_film's_energy_over_that_phase's_crystal_meV_per_cation": {"r²SCAN+rVV10": 972.9, "r²SCAN": 880.9, "PBEsol": 823.3, "LDA": 907.0, "one-shot HSE06": 845.3, "HSE06": 842.2}, "its_own_crystal's_part_of_that_meV_per_cation": {"r²SCAN+rVV10": 94.5, "r²SCAN": 113.7, "PBEsol": 106.7, "LDA": 84.5, "one-shot HSE06": 125.5, "HSE06": 124.3}}, "r²SCAN+rVV10_stress": {"about": "The film's stress beyond its crystal's, as the mean of its two faces. It's positive where a face would shrink, and x is along the cell's first axis.", "surface_stress_N_per_m": {"xx": -0.11, "yy": 7.08, "xy": -0.02}}, "levels_eV": {"the_top's_vacuum_over_the_bottom's": {"r²SCAN+rVV10": 0.0, "r²SCAN": 0.0, "PBEsol": 0.0, "LDA": 0.0, "HSE06": 0.0}, "about_the_edges": "Against the vacuum beside each face. The film's own edges are its last filled and first empty levels, wherever in the film they lie. The crystal's edges are those of the bulk, placed by the mean potential at the middle layers' cations, so they leave out surface states and confinement.", "the_film's_own_edges": {"r²SCAN+rVV10": {"top": {"ionisation_energy": 5.44, "electron_affinity": 1.86}, "bottom": {"ionisation_energy": 5.44, "electron_affinity": 1.86}, "gap": 3.58}, "one-shot HSE06": {"top": {"ionisation_energy": 6.2, "electron_affinity": 1.44}, "bottom": {"ionisation_energy": 6.2, "electron_affinity": 1.44}, "gap": 4.75}, "HSE06": {"top": {"ionisation_energy": 6.11, "electron_affinity": 1.49}, "bottom": {"ionisation_energy": 6.11, "electron_affinity": 1.49}, "gap": 4.62}}, "the_crystal's_edges": {"r²SCAN+rVV10": {"top": {"ionisation_energy": 6.21, "electron_affinity": 1.4}, "bottom": {"ionisation_energy": 6.21, "electron_affinity": 1.39}, "gap": 4.81}, "one-shot HSE06": {"top": {"ionisation_energy": 6.91, "electron_affinity": 0.9}, "bottom": {"ionisation_energy": 6.91, "electron_affinity": 0.9}, "gap": 6.01}, "HSE06": {"top": {"ionisation_energy": 6.84, "electron_affinity": 0.92}, "bottom": {"ionisation_energy": 6.84, "electron_affinity": 0.92}, "gap": 5.92}}}, "r²SCAN+rVV10_structure": {"about": "Coordinations are Hoppe's effective ones, with their weighted bond lengths. An anion's charge is Bader's, with its hydrogens'. A face's anions are those down to 1.2 Å under its outer layer of cations.", "space_group_within_0.05_A": "P2", "its_cut_leaves_two_like_faces": true, "the_crystal": {"coordination": 6.7, "bond_A": 2.15, "bader_charge_e": 2.68, "anions": ["8 O on 4 cations at 2.22 Å, -1.34 e"]}, "layers_of_cations_from_the_top": {"coordination": [5.7, 7.1, 6.2, 7.1, 5.7], "bond_A": [2.118, 2.173, 2.127, 2.173, 2.118], "bader_charge_e": [2.61, 2.67, 2.66, 2.67, 2.61]}, "spacings_between_them_A": [1.349, 2.004, 2.003, 1.35], "their_changes_from_the_crystal's_percent": [-24.6, 12.0, 11.9, -24.6], "each_face's_anions_and_any_foreign_ones_inside": {"top": ["4 O on 3 cations at 2.16 Å, -1.32 e"], "bottom": ["4 O on 3 cations at 2.16 Å, -1.32 e"]}, "cell_A": [[5.181, 0.0, 0.0], [0.0, 7.16, 0.0], [0.0, 0.0, 21.4]], "fractional_positions": {"O": "0.2231 0.7502 0.6734; 0.6964 0.7565 0.6707; 0.2281 0.2497 0.6669; 0.7034 0.2440 0.6660; 0.6956 0.5035 0.5853; 0.1929 0.9844 0.5836; 0.1909 0.5156 0.5835; 0.6995 0.9964 0.5830; 0.3216 0.2515 0.5135; 0.8152 0.7419 0.5022; 0.8151 0.2580 0.4978; 0.3217 0.7486 0.4865; 0.6997 0.0038 0.4170; 0.1911 0.4842 0.4166; 0.1931 0.0154 0.4163; 0.6957 0.4967 0.4146; 0.7038 0.7566 0.3340; 0.2284 0.7499 0.3331; 0.6966 0.2434 0.3293; 0.2233 0.2499 0.3266", "Zr": "0.4443 0.4995 0.6574; 0.9659 0.2502 0.5886; 0.4892 0.0002 0.5000; 0.9661 0.7499 0.4114; 0.4441 0.5002 0.3426", "Hf": "0.4538 0.0015 0.6559; 0.9507 0.7504 0.5987; 0.5012 0.5001 0.5000; 0.9509 0.2495 0.4013; 0.4545 0.9983 0.3440"}}, "notes_on_the_results": {"doubts": ["Any faces with which it leaves its phase are passed over, so its faces needn't be those that it has at other thicknesses.", "No barrier towards the lower film was calculated, so this one may only rest on a shoulder on the way there."]}, "run_times": ["a crystal's r²SCAN+rVV10 relaxation in VASP, with steps from PET-MAD, 6 runs (12 to 24 atoms): 246 to 776 s each on 16 vCPUs (AMD EPYC, Intel Xeon).", "a search of the faces with the learned potential PET-MAD, 2 runs (30 atoms): 135 to 261 s each on 16 vCPUs (AMD EPYC).", "a film's r²SCAN+rVV10 relaxation in VASP, with steps from PET-MAD, 3 runs (30 atoms): 335 to 779 s each on 16 vCPUs (AMD EPYC, Intel Xeon).", "relaxations with the learned potential PET-MAD, 3 runs (30 atoms): 40 to 63 s each on 8 vCPUs (AMD EPYC, Intel Xeon).", "a film's single points in VASP, in r²SCAN+rVV10, r²SCAN, PBEsol and the LDA, with Bader's charges by critic2 (30 atoms): 460 s on 16 vCPUs (AMD EPYC).", "a film's one-shot HSE06 single point in VASP, after one in r²SCAN+rVV10 (30 atoms): 325 s on 16 vCPUs (Intel Xeon).", "a film's HSE06 single point in VASP, after one in r²SCAN+rVV10 (30 atoms): 1,955 s on 16 vCPUs (Intel Xeon).", "a crystal's single points in VASP, in r²SCAN+rVV10, r²SCAN, PBEsol and the LDA, with Bader's charges by critic2 (12 atoms): 167 s on 8 vCPUs (AMD EPYC).", "a crystal's one-shot HSE06 single point in VASP, after one in r²SCAN+rVV10, 3 runs (12 atoms): 121 to 210 s each on 8 vCPUs (AMD EPYC, Intel Xeon).", "a crystal's HSE06 single point in VASP, after one in r²SCAN+rVV10, 3 runs (12 atoms): 929 to 1,375 s each on 32 vCPUs (AMD EPYC).", "a crystal's single points in VASP, in r²SCAN+rVV10, r²SCAN, PBEsol and the LDA, with Bader's charges by critic2, 2 runs (12 atoms): 173 to 322 s each on 16 vCPUs (AMD EPYC)."]}